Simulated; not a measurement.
{"formula": "B4C", "space_group": "Cm", "property": "the electronic and static permittivities, Born charges and optical vibrations at Γ", "method": {"name": "the dielectric response, starting from the crystal as relaxed in revPBE", "program": "our DFT code", "run_in": "revPBE", "as_run": ["Our DFT code calculated the response to a field and the vibrations at Γ by perturbation theory in revPBE, for the relaxed crystal."], "by_quantity": ["birefringence: revPBE, of the electrons alone, at long wavelengths; in size", "refractive index: revPBE, of the electrons alone, at long wavelengths"], "in_general": "Perturbation theory gives the electronic permittivity and, except in most magnets, the Born charges. Where it can't take the ground state's functional, another stands in. Harmonic vibrations give the ions' part. Against measurements, r²SCAN's electronic permittivity was typically 5% off (HSE06's 2%), at worst 31% high or 66% low, and the top frequency 3%. Across 120 crystals, r²SCAN's static permittivity was typically 4% off below 20, and 21% above. Our DFT code gives the electrons' response and force constants. A repeat uses VASP. Our own scripts take slopes where runs give only forces or Berry phases, impose symmetry and sum rules, find the modes, and apply Gonze and Lee's formulas.", "caveats": ["Real boron carbide has mostly B₁₁C icosahedra and C–B–C chains, and is rhombohedral because the C takes different places in different icosahedra. In this ordered monoclinic model it always takes the same."]}, "notes": ["Our DFT code calculated the response to a field and the vibrations at Γ by perturbation theory in revPBE, for the relaxed crystal."], "values": {"electronic_permittivity": 7.05, "static_permittivity": 8.2, "refractive_index": 2.655, "birefringence": 0.044, "lowest_optical_vibration_at_Γ_in_cm⁻¹": 365, "highest_vibration_at_Γ_without_the_longitudinal_shift_in_cm⁻¹": 1571, "highest_vibration_at_Γ_with_the_longitudinal_shift_in_cm⁻¹": 1601}, "structure": {"cell": {"a": 8.816, "b": 5.63, "c": 5.081, "beta": 118.86}, "sites": [["B", "2a", 0, 0, 0], ["B", "2a", 0.1854, 0, 0.6568], ["B", "2a", 0.3834, 0, 0.6311], ["B", "2a", 0.6941, 0, 0.8089], ["B", "4b", 0.0249, 0.1625, 0.324], ["B", "4b", 0.1327, 0.2566, 0.1185], ["B", "4b", 0.2509, 0.2543, 0.514], ["B", "4b", 0.3567, 0.161, 0.3042], ["C", "2a", 0.1965, 0, 0.9942], ["C", "2a", 0.5727, 0, 0.9234], ["C", "2a", 0.8176, 0, 0.7007]], "relaxed_in": "revPBE", "starting_structure": "a calculated one from the Materials Project"}, "notes_on_the_results": {"notes": ["Electronic permittivity ε∞, with the ions held: 7.09 along b, and from 6.92 to 7.15 in the plane of a and c, with a mean of 7.05. Well below the gap and above the vibrations, the mean gives a refractive index of 2.655, and the birefringence is 0.044.", "Born charges in e, as means over directions, with their range over an element's sites: B −0.19 to +2.40, C −1.84 to −0.69.", "Static permittivity, with the ions free and the cell held: 8.55 along b, and from 7.56 to 8.39 in the plane of a and c, with a mean of 8.17. Of the 1.12 that the ions add to the mean, 0.29 comes from the vibration at 365 cm⁻¹ (kinetic energy 95% B), 0.28 from that at 400 cm⁻¹ (98% B) and 0.09 from that at 1081 cm⁻¹ (69% B and 31% C). The polar vibrations' mean frequency, weighted by what each adds and taken over inverse squares, is 491 cm⁻¹.", "Optical vibrations at Γ, without the longitudinal shift, run from 365 to 1571 cm⁻¹, and number 42. The lowest one's kinetic energy is 95% B, and the highest one's 64% B and 36% C. With the field that a long polar wave brings, the highest frequency in any direction is 1601 cm⁻¹."]}, "run_times": {"this_calculation": ["Our DFT code, revPBE DFPT Γ-point phonons, permittivity and Born charges with their ground state (15 atoms, 80 k-points, 96-point k-mesh for the field's response in a reduced basis): 55 s on 16 vCPUs (Intel Xeon)."]}}